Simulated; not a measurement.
{"formula": "Cs3U2O7", "space_group": "Cmcm", "property": "effective masses", "method": {"name": "r²SCAN+U without spin–orbit coupling or phonons, as the bare bands' conductivity masses, averaged over each edge's carriers at 300 K", "program": "The DFT code and BoltzTraP2 26.3.1"}, "notes": ["A carrier's mass is the harmonic mean over directions.", "The distance to the next band is the least at one k-point, among the states within 0.1 eV of the edge.", "A density-of-states mass is that of one band with both spins which would hold as many carriers.", "The moments are held in their order, which a real crystal may have lost at 300 K. Another order, even of nearly the same energy, can halve or double a heavy mass.", "Values are capped at 50 mₑ. A heavier mass is only rough, and the interpolation's noise can make it far too light.", "These masses can depend strongly on the U, and with the same U two codes differed by a quarter in one of our tests. Real carriers in such a crystal may hop as small polarons, which are left out.", "In reality an actinide's 5f bands are much changed by spin–orbit coupling and by correlation, which are left out, so the figures for any edge that is made of them are only a rough guide.", "Coordinates of k are in the reciprocal axes of the conventional cell.", "The remaining notes are on the crystal's structure and ground state.", "The ground state's moments on uranium are the spins alone, without the orbital moments that spin–orbit coupling brings. The real moments on uranium, and their order, may be quite different, or they may vanish.", "In our tests on UO₂, CeO₂ and CeF₃, the gap in r²SCAN+U was about 1 to 3 eV too narrow (against the measured gaps in Chen and Kaltsoyannis, J. Phys. Chem. C 126, 11426, 2022; Lukens et al., Chemical Science, 2023; and Itoh et al., Journal of Luminescence, 2009).", "With spin–orbit coupling a gap in r²SCAN+U is usually too narrow, so it needn't be nearer the real one than the gap without.", "r²SCAN+U can choose the wrong magnetic order, or give one to a crystal that really has none.", "With a U, an order of the f orbitals can distort a crystal far more than it really does."], "caution": "Some of these results are doubtful; see the notes after them.", "structure": {"cell": {"a": 6.204, "b": 23.999, "c": 6.205}, "sites": [["Cs", "4c", 0, 0.0585, 0.25], ["Cs", "4c", 0, 0.2501, 0.25], ["Cs", "4c", 0, 0.4423, 0.25], ["U", "4c", 0, 0.6567, 0.25], ["U", "4c", 0, 0.8416, 0.25], ["O", "4c", 0, 0.5749, 0.25], ["O", "4c", 0, 0.7567, 0.25], ["O", "4c", 0, 0.9217, 0.25], ["O", "16h", 0.248, 0.1571, 0.5015]], "relaxed_in": "r²SCAN+U (U = 1 eV on uranium)", "starting_structure": "a calculated one from the Alexandria database"}, "values": {"electron_mass_mₑ": "over 50", "electron_masses_by_direction_mₑ": {"along c": "over 50", "along a": "over 50", "along b": "over 50"}, "electron_density_of_states_mass_mₑ": 32, "effective_density_of_conduction_states_at_300_K_per_cm3": 4.4e+21, "conduction_bottom_at": "zone-boundary point k = (0, 1, 0)", "distance_to_the_next_conduction_band_of_its_spin_eV": 0.0, "distance_to_the_conduction_bottom_of_the_other_spin_eV": 0.03, "hole_mass_mₑ": "over 50", "hole_masses_by_direction_mₑ": {"along c": "over 50", "along a": "over 50", "along b": "over 50"}, "hole_density_of_states_mass_mₑ": 28, "effective_density_of_valence_states_at_300_K_per_cm3": 3.7e+21, "valence_top_at": "near k = (0.25, 0, 0.26)", "distance_to_the_next_valence_band_of_its_spin_eV": 0.0, "distance_to_the_valence_top_of_the_other_spin_eV": 0.71}, "ground_state": {"method": "r²SCAN+U", "program": "dft", "energy_above_hull_meV_per_atom": 25, "magnetic_order": "ferromagnetic"}, "notes_on_the_results": {"notes": ["Electrons, whose edge lies at the zone-boundary point k = (0, 1, 0): 1800 mₑ along c, 2600 along a and 4900 along b, with a harmonic mean of 2600. Their density-of-states mass, that of one band with both spins which would hold as many carriers as all their valleys do, is 31.5 mₑ. At the edge's own wavevector, the next band of its spin lies 0.01 eV higher. Among the states within 0.1 eV of the edge, that vertical distance falls to zero. The other spin's edge lies about 0.03 eV higher.", "Holes, whose edge lies at a point near k = (0.25, 0, 0.26): 2000 mₑ along c, 2200 along a and 18000 along b, with a harmonic mean of 3000. Their density-of-states mass, that of one band with both spins which would hold as many carriers as all their valleys do, is 28.0 mₑ. At the edge's own wavevector, the next band of its spin lies 0.01 eV lower. Among the states within 0.1 eV of the edge, that vertical distance falls to zero. The other spin's edge lies about 0.71 eV lower.", "HSE06 puts the conduction bottom at zone-boundary point k = (0.5, 0.5, 0), so the electrons' masses may differ from these.", "HSE06 puts the valence top at zone-boundary point k = (0.5, 0.5, 0.5), so the holes' masses may differ from these.", "The gap of these bands, 1.51 eV, is well under HSE06's, 2.96, so their edges may be other states than the real ones, or have other shapes.", "The interpolation failed our checks on a uniform k-mesh of 189 points, so these masses are from one of 320, with any finer points near the band edges.", "A check of the slopes at some points suggests that the interpolation makes the electrons about 10% too heavy.", "The remaining notes are on the crystal's structure and ground state.", "The crystal's relaxation began in space group I4/mmm with 12 atoms in the primitive cell, and didn't keep that symmetry."], "on_the_method": {"known_error": "We have no test on magnets or on bands as narrow as its electrons' and holes', whose masses depend strongly on the functional and the U, and whose real carriers often hop as small polarons."}}, "run_times": {"this_property": ["r²SCAN+U single point with band energies, 10 runs (24 atoms, 100 k-points, spin-polarised): from 33 s (bands at 1 k-point) to 6.8 min (bands at 320 k-points) on 16 vCPUs, summing to 30 min.", "BoltzTraP2, band interpolation and Boltzmann transport, 2 runs (24 atoms, 18 bands): 6 s (40 irreducible k-points) and 6 s (76 irreducible k-points) on 4 vCPUs.", "Together these used 8.0 vCPU-hours."]}}